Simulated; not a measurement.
{"material": "amorphous Ti₇₄Nb₂₀Bi₆ oxide", "nominal_atomic_percent": {"Bi": 1.95, "Nb": 6.51, "O": 67.43, "Ti": 24.1}, "how_its_cells_were_made": "The learned potential PET-MAD-S 1.6 cooled 6 melts of about 99 atoms (starting temperature 2900 to 3200 K) at 64 to 71 K/ps, with its pressure corrected to DFT's, to 45% of their starting temperature, and then to 300 K in a few ps. VASP, in r²SCAN+rVV10 without spin, then relaxed each glass's atoms and volume at 0 K. Springs kept the hot anions from pairing. So fast a quench leaves more disorder than a real glass has, and the composition may really crystallise or unmix.", "cell": "Number 1 of 6. One cell's values scatter about the glass's.", "atoms_in_the_cell": {"Bi": 2, "Nb": 6, "O": 66, "Ti": 24}, "structure": {"method": "A learned potential's quench, last relaxed in r²SCAN+rVV10 by our DFT code.", "cubic_cell_side_angstrom": 10.639, "positions_angstrom": {"Bi": [[6.04, 0.68, 5.94], [3.72, 2.64, 8.59]], "Nb": [[3.43, 2.93, 5.2], [8.86, 3.35, 1.53], [9.18, 3.87, 5.6], [9.7, 0.07, 6.71], [7.69, 5.44, 8.33], [7.19, 8.03, 6.7]], "O": [[6.97, 10.33, 3.95], [0.16, 8.33, 1.23], [2.26, 9.02, 5.27], [3.64, 6.41, 7.24], [8.79, 9.02, 10.15], [6.04, 5.19, 4.37], [3.03, 1.5, 1.32], [2.54, 2.05, 6.56], [5.23, 2.96, 2.18], [8.87, 1.62, 8.25], [3.22, 4.8, 4.91], [5.26, 0.17, 1.54], [0.8, 0.38, 5.55], [0.25, 7.73, 3.92], [9.19, 5.55, 4.82], [8.01, 7.64, 5.07], [1.88, 10.24, 2.95], [3.99, 0.01, 5.86], [1.6, 3.52, 1.42], [7.54, 4.6, 2.45], [4.58, 3.9, 6.67], [0.41, 0.37, 8.02], [6.76, 4.02, 8.89], [4.94, 2.4, 10.47], [0.57, 7.77, 9.22], [7.2, 7.58, 8.73], [0.93, 6.67, 6.44], [0.9, 5.99, 0.6], [9.91, 10.17, 3.09], [7.6, 3.15, 4.98], [10.14, 9.03, 5.96], [6.36, 7.61, 3.0], [1.24, 5.37, 3.4], [6.49, 6.09, 6.87], [4.07, 7.02, 4.59], [3.15, 0.45, 8.5], [3.12, 4.2, 10.29], [2.76, 9.52, 0.3], [5.62, 8.68, 6.01], [5.13, 2.24, 4.64], [7.6, 2.68, 0.18], [8.01, 9.74, 7.25], [1.38, 5.25, 8.69], [5.86, 1.75, 7.83], [8.92, 1.03, 5.3], [2.43, 7.38, 2.11], [6.16, 8.58, 0.65], [2.36, 2.63, 3.69], [9.08, 7.06, 7.35], [3.03, 7.41, 9.65], [0.14, 3.3, 4.98], [7.48, 2.06, 2.57], [10.04, 3.31, 10.51], [8.86, 5.93, 9.79], [7.93, 10.25, 1.72], [6.87, 0.49, 9.98], [1.4, 2.56, 9.27], [3.8, 4.97, 2.2], [5.23, 9.31, 8.78], [9.95, 2.23, 2.62], [10.02, 4.69, 2.15], [2.44, 8.92, 7.68], [10.41, 0.51, 0.23], [8.89, 6.93, 2.42], [4.42, 9.44, 3.23], [8.99, 4.33, 7.42]], "Ti": [[4.02, 8.83, 4.89], [2.3, 10.6, 6.76], [3.55, 3.34, 1.22], [1.2, 4.3, 10.27], [10.13, 7.17, 5.59], [4.65, 5.6, 6.02], [8.46, 0.62, 3.41], [3.01, 6.05, 3.3], [1.84, 7.67, 0.37], [6.78, 9.22, 9.81], [9.67, 9.76, 1.1], [3.49, 9.36, 9.15], [0.79, 9.61, 4.2], [0.05, 6.55, 2.32], [10.51, 1.66, 9.45], [9.43, 7.56, 9.18], [0.8, 3.48, 3.1], [6.12, 1.71, 1.01], [3.29, 10.5, 1.81], [7.54, 6.41, 3.51], [6.36, 3.59, 3.57], [6.26, 9.36, 2.39], [7.21, 2.04, 9.0], [2.0, 6.81, 8.0]]}}, "density": {"method": "The volume that VASP's r²SCAN+rVV10 gave after the learned potential's quench.", "known_error": "It was 4% from the measured density (root mean square) in 45 oxide glasses and dense films.", "g_per_cm3": 4.38}, "thermal_conductivity": {"method": "Calculated by the harmonic theory of Allen and Feldman, in r²SCAN+rVV10 without spin, by our plane-wave PAW DFT code. That relaxed the cell's atoms again at its volume, to 0.003 eV/Å, and found its force constants by perturbation theory, at 500 eV and Γ. They were interpolated to 4×4×4 wavevectors, with the long-ranged forces of the Born charges. A mode's diffusivity sums its couplings to the others by the heat flux, and we gave that sum's delta function a Gaussian's standard deviation of 1.2 meV, which is four spacings of the lower half of the modes. The modes have Bose–Einstein statistics, and the structure is frozen at every temperature. Anharmonicity, the long free paths of sound waves, any electrons' heat and a film's interfaces are left out.", "known_error": "It usually reads low, and it failed its check on films. For about 55 bulk oxide glasses at room temperature, it gave a median 0.8 of the measured value, and 0.65 to 1.1 for eight in ten. About a quarter of those were measured as diffusivities, which we multiplied by our own heat capacities. For 19 oxide and nitride films the median was 0.8 too, but that range was 0.5 to 1.6, and it predicted the changes between one laboratory's films no better than assuming none. In–Zn and In–Ga–Zn oxides read 0.45 to 0.75, and no oxide of Hf or Zr could be checked. Other temperatures are nearly unchecked, and the cold values can be much lower still, as Si₃N₄'s was at 100 K.", "at_300_k_w_per_m_k": 1.03, "along_x_y_and_z_at_300_k_w_per_m_k": [1.04, 0.998, 1.04], "by_temperature_w_per_m_k": {"100 K": 0.467, "150 K": 0.681, "200 K": 0.835, "250 K": 0.947, "300 K": 1.03, "400 K": 1.13, "500 K": 1.19, "600 K": 1.23}}, "dielectric_response": {"method": "Perturbation theory in r²SCAN+rVV10 by our DFT code, on a shifted 2×2×2 mesh, with the ions' part from the harmonic modes at Γ. One soft mode can dominate that part in a cell.", "known_error": "These weren't themselves checked against measurements. In 356 oxide cells both constants were a median 2% above those of a method in VASP, whose static constant erred by about 25% against measured oxides. That one was 1.6 to 1.8 times too high for five of nine films with much La or Zr, and only 0.4 to 0.6 of the four highest measured constants, those of Nb₂O₅, SrTa₂O₆, LaLuO₃ and a bismuth borate.", "electronic_dielectric_constant": 5.36, "static_dielectric_constant": 27.9, "mean_born_charges_e": {"Bi": 5.13, "Nb": 5.77, "O": -2.64, "Ti": 5.39}}, "run_times": ["r²SCAN+rVV10 relaxation, perturbation theory with a field and Allen–Feldman sums in our DFT code (98 atoms): 594 s on 16 vCPUs (AMD EPYC)."]}